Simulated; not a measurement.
{"formula": "Sc2MoRh9", "space_group": "P4/mmm", "property": "relaxed structure and formation energy", "method": {"name": "r²SCAN", "program": "dft", "known_error": "On alloys and other crystals with few anions or none in our tests, it missed measured formation enthalpies by 0.05 eV per atom and volumes by 1.5% on average. Its competing phases and elements may have used any of our builds. Put on one zero, their energies agreed within 0.13 meV per atom in nine of ten, but about one magnetic run in fifty ended in another state."}, "notes": ["A learned potential took the relaxation's first steps, and DFT finished it. No distortion of lower symmetry was looked for, except any that an order of spins or orbitals brings, so the crystal may be unstable against one.", "The hull is built from a list of measured and predicted phases of these elements, in the same method. Most of those were relaxed by a learned potential and then loosely by DFT, which in a few left the potential's cell as it was.", "In our tests the cohesive energies of 22 transition metals missed by 0.4 eV per atom on average, and a compound carries its elements' errors in proportion.", "The states at the Fermi level are averaged over about 0.1 eV.", "A label such as Rh1 counts that element's sites, in the structure's order.", "The formation energy is relative to hcp Sc (ferromagnetic in r²SCAN, unlike the real metal; the moments lower that metal by about 40 meV per Sc atom), bcc Mo and fcc Rh.", "Our list of phases has no other structure of this formula, so none was compared."], "structure": {"cell": {"a": 3.866, "c": 11.674}, "sites": [["Sc", "2g", 0, 0, 0.3334], ["Mo", "1a", 0, 0, 0], ["Rh", "1c", 0.5, 0.5, 0], ["Rh", "2e", 0, 0.5, 0.5], ["Rh", "2h", 0.5, 0.5, 0.3301], ["Rh", "4i", 0, 0.5, 0.1578]], "relaxed_in": "r²SCAN", "before_relaxation": {"source": "a calculated one from the Alexandria database", "space_group": "P4/mmm", "cell": {"a": 3.899, "c": 11.789}, "sites": [["Sc", "2g", 0, 0, 0.3335], ["Mo", "1a", 0, 0, 0], ["Rh", "1c", 0.5, 0.5, 0], ["Rh", "2e", 0, 0.5, 0.5], ["Rh", "2h", 0.5, 0.5, 0.3302], ["Rh", "4i", 0, 0.5, 0.1582]]}}, "values": {"formation_energy_eV_per_atom": -0.522, "energy_above_hull_meV_per_atom": 15, "cohesive_energy_eV_per_atom": 5.74, "band_gap_eV": 0.0, "states_at_fermi_level_per_eV_per_atom": 0.89, "unenhanced_sommerfeld_coefficient_mJ_per_K2_per_mol_of_atoms": 2.1, "density_g_per_cm3": 10.58, "volume_Å3_per_atom": 14.54, "magnetic_order": "none", "dimensions_of_bonding": 3, "is_polar": false, "nearest_neighbours_Å": {"Mo–Rh": 2.67, "Rh–Rh": 2.67, "Sc–Rh": 2.73}, "neighbours": {"Sc": "12 Rh (4 at 2.73, 4 at 2.74 and 4 at 2.82 Å) [cuboctahedron]", "Mo": "12 Rh (8 at 2.67 and 4 at 2.73 Å) [cuboctahedron]", "Rh1": "8 Rh at 2.67 Å and 4 Mo at 2.73 Å [cuboctahedron]", "Rh2": "8 Rh (4 at 2.73 and 4 at 2.77 Å) and 4 Sc at 2.74 Å [cuboctahedron]", "Rh3": "4 Sc at 2.73 Å and 8 Rh (4 at 2.77 and 4 at 2.79 Å) [cuboctahedron]", "Rh4": "2 Mo at 2.67 Å, 8 Rh (2 at 2.67, 4 at 2.73 and 2 at 2.79 Å) and 2 Sc at 2.82 Å [cuboctahedron]"}, "shortest_distances_of_other_pairs_Å": {"Sc–Sc": 3.87, "Mo–Mo": 3.87, "Sc–Mo": 3.89}, "lowest_mixture_of_other_formulas": [{"formula": "ScMoRh6", "space_group": "P4/mmm", "share_of_atoms": 0.667, "formation_energy_eV_per_atom": -0.482, "structure_is_from": "Alexandria"}, {"formula": "ScRh3", "space_group": "Pm-3m", "share_of_atoms": 0.333, "formation_energy_eV_per_atom": -0.646, "structure_is_from": "the Materials Project"}], "energy_above_that_mixture_meV_per_atom": 15}, "notes_on_the_results": {"notes": ["No lower state came from starting with parallel or opposed spins."]}, "run_times": {"relaxation_and_ground_state": ["The learned potential PET-MAD, first guess at the structure, which DFT may not use (12 atoms): 9 s on 4 vCPUs (Intel Xeon).", "r²SCAN single point, 23 runs (12 atoms): from 11 s (243 k-points, light settings) to 43 s (243 k-points, spin-polarised, light settings) on 4 vCPUs (AMD EPYC), summing to 8.5 min.", "r²SCAN relaxation (12 atoms, 256 k-points, 5 steps): 12 s on 16 vCPUs (AMD EPYC).", "r²SCAN single point with band energies (12 atoms, 256 k-points, bands at 126 k-points): 10 s on 16 vCPUs (AMD EPYC).", "Together these used 40 vCPU-minutes."]}}